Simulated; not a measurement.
{"material": "HfGa₃ on ZnO(0001)", "family": "contacts to zinc oxide and gallium oxide", "design": {"semiconductor": "ZnO", "face": "(0001)", "contact": "HfGa3"}, "name": "HfGa₃ on ZnO(0001)", "semiconductor": "ZnO", "semiconductor_face": "(0001)", "contact": "HfGa3", "contact_structure": "relaxed from COD 1522705", "contact_space_group": "I4/mmm", "spin": "none, so any magnetic order is left out", "terminating_element": null, "segregated_element": null, "method": "Periodic cells of alternating semiconductor and contact, each with two interfaces and its own orientation of the contact, which takes the strain. The learned potential PET-MAD chose each cell's endings and arrangement. Our DFT code then relaxed all but the semiconductor's middle in r²SCAN (PAW, 480 eV). A barrier joins r²SCAN's Fermi level to the bulk's HSE06 band edges through the electrostatic potential in that middle, with spin–orbit coupling in the valence edge. It is the named face's, and the interface energy is the mean of that face's and the opposite one's. The interface energy is against the bulk semiconductor and the strained contact, whose strain energy is the learned potential's, at the chemical potentials given, which are in the middle of any range that is left free, and against the pure element for any added atoms. That with no reservoir has each cell at the potentials that favour it least, of those that the two crystals allow. A relaxation has settled once its forces are under 0.12 eV/Å and the next step promises under 0.03 eV, or once they are under 0.35 eV/Å and two steps have gained under 0.03 eV.", "check_against_measurements": {"summary": "This method failed its comparison with measurements on such contacts. Against published electron barriers of 28 contacts on ZnO and β-Ga₂O₃, it was 0.57 eV off (root mean square), and 0.28 eV too low on average. The difference between two contacts was 0.75 eV off, which is worse than the 0.25 eV of predicting none, as it makes barriers vary with the metal far more than measured ones do. Compounds and interface energies are unchecked. That comparison came before the search was made to favour stoichiometric faces, and a rerun of most of its cases was still worse than predicting none. The calculated gaps of ZnO and β-Ga₂O₃ are only 2.50 and 4.19 eV, against a measured 3.35 (as quoted in Allen's thesis, University of Canterbury, 2008) and 4.88 (as quoted by Mock et al., Physical Review B 96, 245205, 2017), so hole barriers are probably too low. So these values are this method's, and aren't known to be a real contact's.", "properties": {}}, "notes": ["on this polar face the barrier is rough, as the potential's slope in the semiconductor's middle is followed in a straight line to the face", "every interface is clean and at 0 K; the search lets the outer 3 to 4 Å of each crystal mix, which for a reactive metal can take up most or all of the contact, as that may be only 11 Å thick", "the search is short and can miss the lowest arrangement, and the barriers have no image lowering or band bending", "the k-mesh is shifted to leave out the zone's centre, so states at a band's very edge aren't sampled; a negative barrier means that the Fermi level lies in the band, and its size is rough", "VASP supplied the band edges' small steps from the k-mesh to the true extrema, and the spin–orbit shift", "in choosing the cells, any more or less O than a stoichiometric face has was priced at whichever end of the semiconductor's range of chemical potentials favours it least", "the search could add or remove outer atoms, so the element that meets the contact needn't be the one that usually ends this face"], "caution": "Some of these results are doubtful; see the notes after them.", "electron_barrier_eV": -1.23, "hole_barrier_eV": 3.73, "hse06_band_gap_eV": 2.5, "interface_energy_J_per_m2": -2.16, "interface_energy_with_no_reservoir_J_per_m2": 0.21, "values_are": "means over the cells", "cells_without_a_result": 0, "barrier_standard_error_eV": 0.27, "barrier_standard_error_is": "from the 0.27 eV by which such a contact's cells usually scatter", "chemical_potentials_against_the_elements_eV": {"Zn": -1.64, "O": -1.64, "Hf": -0.82, "Ga": -0.28}, "cells": [{"contact_face": "(001)", "contact_strains_percent": [2.8, -1.1], "area_angstrom2": 45.4, "formula": "Ga29Hf16O45Zn40", "electron_barrier_eV": -1.23, "hole_barrier_eV": 3.73, "interface_energy_J_per_m2": -2.16, "rough_electron_barrier_at_the_opposite_face_eV": -0.09, "depth_of_the_deepest_atom_whose_bonding_differs_from_the_bulks_angstrom": 5.5, "k_mesh": [6, 4, 1], "largest_force_eV_per_angstrom": 0.055, "relaxation_settled": true, "thickest_mixed_layer_angstrom": 2.6, "contact_atoms": 45, "contact_atoms_over_3.6_angstrom_from_the_semiconductors": 26, "structure_from_the_learned_potential": {"lattice_angstrom": [[0.0, 5.61, 0.0], [-8.097, -2.805, 0.0], [3.085, -1.159, 40.738]], "species": ["Ga", "Ga", "Ga", "Ga", "Ga", "Ga", "Hf", "Ga", "Hf", "Ga", "O", "Hf", "O", "Hf", "Zn", "O", "O", "O", "Hf", "Zn", "Zn", "Zn", "Zn", "O", "O", "O", "O", "O", "Zn", "Zn", "Zn", "Zn", "Zn", "O", "O", "O", "O", "O", "Zn", "Zn", "Zn", "Zn", "Zn", "O", "O", "O", "O", "O", "Zn", "Zn", "Zn", "Zn", "Zn", "O", "O", "O", "O", "O", "Zn", "Zn", "Zn", "Zn", "Zn", "O", "O", "O", "O", "O", "Zn", "Zn", "Zn", "Zn", "Zn", "O", "O", "O", "O", "O", "Zn", "Zn", "Zn", "Zn", "Zn", "Zn", "Zn", "Zn", "O", "Zn", "Zn", "O", "O", "O", "Hf", "Hf", "O", "O", "O", "O", "O", "O", "Hf", "Hf", "Hf", "Ga", "Ga", "Ga", "Ga", "Ga", "Ga", "Ga", "Ga", "Ga", "Hf", "Hf", "Hf", "Ga", "Ga", "Ga", "Ga", "Ga", "Ga", "Ga", "Ga", "Ga", "Hf", "Hf", "Hf", "Ga", "Ga", "Ga"], "cartesian_positions_angstrom": [[-0.545, 3.659, -16.142], [-0.594, 1.064, -16.17], [-3.295, 3.752, -16.025], [-5.891, 0.916, -16.013], [-3.22, 1.076, -16.006], [-5.899, -1.723, -15.99], [-7.405, 2.446, -14.184], [-3.806, -0.392, -13.775], [-4.484, 2.311, -13.807], [-1.624, 3.906, -13.709], [-7.759, -1.48, -13.008], [-1.664, 1.166, -12.73], [-6.283, 1.608, -12.607], [-6.107, -0.504, -12.32], [-3.211, 3.686, -11.817], [-1.546, 1.055, -10.741], [-6.445, -1.704, -10.668], [-5.048, 0.576, -10.606], [-6.46, 1.948, -10.341], [-3.344, 1.881, -10.181], [-1.493, 4.554, -10.206], [-0.093, 2.386, -10.118], [-4.41, -1.173, -9.865], [-6.479, 1.889, -8.32], [-3.25, 1.826, -8.208], [-0.011, 1.909, -8.197], [-1.608, 4.686, -8.184], [-4.829, -0.969, -8.008], [-0.036, 0.052, -7.541], [-1.652, 2.816, -7.522], [-6.479, -0.029, -7.519], [-3.183, 0.004, -7.449], [-4.827, 2.747, -7.451], [-6.484, 0.011, -5.57], [-3.228, 0.002, -5.508], [-4.867, 2.789, -5.526], [0.009, 0.009, -5.59], [-1.623, 2.806, -5.566], [-0.003, 1.872, -4.898], [-4.865, -0.932, -4.898], [-6.496, 1.866, -4.886], [-1.6, 4.67, -4.893], [-3.229, 1.874, -4.879], [0.0, 1.87, -2.929], [-4.858, -0.935, -2.929], [-6.478, 1.87, -2.929], [-1.619, 4.675, -2.929], [-3.239, 1.87, -2.929], [-6.478, 0.0, -2.296], [-3.239, 0.0, -2.296], [-4.858, 2.805, -2.296], [0.0, 0.0, -2.296], [-1.619, 2.805, -2.296], [-6.478, 0.0, -0.316], [-3.239, 0.0, -0.316], [-4.858, 2.805, -0.316], [0.0, 0.0, -0.316], [-1.619, 2.805, -0.316], [0.0, 1.87, 0.316], [-4.858, -0.935, 0.316], [-6.478, 1.87, 0.316], [-1.619, 4.675, 0.316], [-3.239, 1.87, 0.316], [0.0, 1.87, 2.296], [-4.858, -0.935, 2.296], [-6.478, 1.87, 2.296], [-1.619, 4.675, 2.296], [-3.239, 1.87, 2.296], [-6.478, 0.0, 2.929], [-3.239, 0.0, 2.929], [-4.858, 2.805, 2.929], [0.0, 0.0, 2.929], [-1.619, 2.805, 2.929], [-6.47, -0.013, 4.94], [-3.239, -0.008, 4.895], [-4.866, 2.841, 4.968], [-0.054, 0.012, 4.982], [-1.591, 2.795, 4.923], [0.011, 1.87, 5.659], [-4.83, -0.903, 5.762], [-6.51, 1.879, 5.231], [-1.692, 4.656, 5.727], [-3.222, 1.866, 5.276], [-3.288, -0.746, 7.8], [-1.206, 0.786, 8.484], [-5.891, -0.233, 7.873], [-7.93, -0.712, 7.669], [-0.933, 3.717, 7.872], [-3.6, 1.663, 9.081], [-3.586, -1.97, 9.388], [-5.566, 1.296, 9.058], [-0.191, 4.845, 9.268], [-6.934, 1.403, 10.552], [-4.194, -1.107, 11.011], [-6.162, -0.579, 10.81], [-3.55, 0.767, 11.28], [-5.538, 2.704, 11.623], [-0.059, -0.208, 11.967], [-2.905, 3.482, 12.236], [-0.19, 2.887, 11.728], [-7.089, -1.4, 12.434], [-4.049, 1.844, 12.9], [-1.134, 4.038, 13.127], [-4.715, -0.785, 13.951], [-1.53, 1.218, 14.168], [-6.551, 1.066, 14.181], [-2.949, 2.704, 15.722], [-0.099, -0.186, 15.748], [-0.241, 2.763, 15.828], [-5.487, 2.81, 15.666], [-2.909, -0.309, 15.783], [-5.652, -0.268, 16.177], [-6.955, 1.308, 17.964], [-4.191, -1.647, 18.021], [-1.528, 1.222, 17.884], [-4.227, 1.197, 18.05], [-1.519, 4.031, 18.249], [-6.928, -1.533, 18.363], [-5.563, 2.562, 20.257], [-2.862, -0.114, 20.232], [-0.185, 2.65, 20.285], [-5.554, -0.103, 20.256], [-2.859, 2.583, 20.245], [-0.185, -0.199, 20.293], [-1.542, 4.025, 22.5], [-6.922, -1.562, 22.445], [-4.222, 1.214, 22.457], [-6.938, 1.234, 22.68], [-4.227, -1.594, 22.359], [-1.533, 1.217, 22.65]]}, "structure_relaxed_in_r2scan": {"lattice_angstrom": [[0.0, 5.61, 0.0], [-8.097, -2.805, 0.0], [3.099, -1.224, 40.679]], "species": ["Ga", "Ga", "Ga", "Ga", "Ga", "Ga", "Hf", "Ga", "Hf", "Ga", "O", "Hf", "O", "Hf", "Zn", "O", "O", "O", "Hf", "Zn", "Zn", "Zn", "Zn", "O", "O", "O", "O", "O", "Zn", "Zn", "Zn", "Zn", "Zn", "O", "O", "O", "O", "O", "Zn", "Zn", "Zn", "Zn", "Zn", "O", "O", "O", "O", "O", "Zn", "Zn", "Zn", "Zn", "Zn", "O", "O", "O", "O", "O", "Zn", "Zn", "Zn", "Zn", "Zn", "O", "O", "O", "O", "O", "Zn", "Zn", "Zn", "Zn", "Zn", "O", "O", "O", "O", "O", "Zn", "Zn", "Zn", "Zn", "Zn", "Zn", "Zn", "Zn", "O", "Zn", "Zn", "O", "O", "O", "Hf", "Hf", "O", "O", "O", "O", "O", "O", "Hf", "Hf", "Hf", "Ga", "Ga", "Ga", "Ga", "Ga", "Ga", "Ga", "Ga", "Ga", "Hf", "Hf", "Hf", "Ga", "Ga", "Ga", "Ga", "Ga", "Ga", "Ga", "Ga", "Ga", "Hf", "Hf", "Hf", "Ga", "Ga", "Ga"], "cartesian_positions_angstrom": [[-0.584, 3.785, -16.107], [-0.629, 1.163, -16.056], [-3.286, 3.824, -15.97], [-5.92, 0.974, -15.968], [-3.25, 1.162, -15.96], [-5.929, -1.675, -15.978], [-7.423, 2.519, -14.161], [-3.824, -0.376, -13.739], [-4.543, 2.274, -13.747], [-1.637, 3.994, -13.661], [-7.729, -1.408, -12.939], [-1.658, 1.217, -12.734], [-6.384, 1.582, -12.554], [-6.075, -0.499, -12.268], [-3.228, 3.588, -11.8], [-1.452, 0.961, -10.743], [-6.419, -1.733, -10.608], [-5.069, 0.568, -10.53], [-6.493, 1.92, -10.356], [-3.328, 1.739, -10.256], [-1.577, 4.567, -10.181], [-0.095, 2.37, -10.1], [-4.358, -1.193, -9.883], [-6.484, 1.872, -8.315], [-3.243, 1.818, -8.25], [-0.004, 1.898, -8.164], [-1.598, 4.679, -8.154], [-4.81, -0.994, -8.016], [-0.018, 0.038, -7.536], [-1.651, 2.802, -7.533], [-6.46, -0.037, -7.537], [-3.182, 0.004, -7.461], [-4.819, 2.726, -7.475], [-6.474, 0.002, -5.572], [-3.226, -0.003, -5.51], [-4.862, 2.777, -5.537], [0.017, 0.001, -5.575], [-1.624, 2.799, -5.562], [0.002, 1.871, -4.909], [-4.86, -0.944, -4.908], [-6.487, 1.856, -4.89], [-1.598, 4.666, -4.901], [-3.227, 1.867, -4.883], [0.0, 1.87, -2.929], [-4.858, -0.935, -2.929], [-6.478, 1.87, -2.929], [-1.619, 4.675, -2.929], [-3.239, 1.87, -2.929], [-6.478, 0.0, -2.296], [-3.239, 0.0, -2.296], [-4.858, 2.805, -2.296], [0.0, 0.0, -2.296], [-1.619, 2.805, -2.296], [-6.478, 0.0, -0.316], [-3.239, 0.0, -0.316], [-4.858, 2.805, -0.316], [0.0, 0.0, -0.316], [-1.619, 2.805, -0.316], [0.0, 1.87, 0.316], [-4.858, -0.935, 0.316], [-6.478, 1.87, 0.316], [-1.619, 4.675, 0.316], [-3.239, 1.87, 0.316], [0.0, 1.87, 2.296], [-4.858, -0.935, 2.296], [-6.478, 1.87, 2.296], [-1.619, 4.675, 2.296], [-3.239, 1.87, 2.296], [-6.478, 0.0, 2.929], [-3.239, 0.0, 2.929], [-4.858, 2.805, 2.929], [0.0, 0.0, 2.929], [-1.619, 2.805, 2.929], [-6.461, -0.015, 4.945], [-3.242, -0.02, 4.9], [-4.857, 2.839, 4.984], [-0.066, -0.005, 4.998], [-1.588, 2.782, 4.925], [0.02, 1.861, 5.661], [-4.832, -0.899, 5.771], [-6.506, 1.879, 5.252], [-1.697, 4.635, 5.718], [-3.224, 1.857, 5.268], [-3.275, -0.777, 7.833], [-1.183, 0.822, 8.54], [-5.919, -0.24, 7.901], [-7.917, -0.688, 7.676], [-0.957, 3.708, 7.904], [-3.576, 1.614, 9.169], [-3.586, -1.996, 9.372], [-5.54, 1.29, 9.026], [-0.134, 4.878, 9.205], [-6.919, 1.42, 10.54], [-4.24, -1.155, 11.006], [-6.196, -0.588, 10.745], [-3.596, 0.727, 11.234], [-5.533, 2.7, 11.602], [-0.065, -0.193, 11.904], [-2.92, 3.46, 12.227], [-0.222, 2.918, 11.613], [-7.151, -1.35, 12.404], [-4.042, 1.793, 12.896], [-1.128, 4.031, 13.07], [-4.727, -0.861, 13.919], [-1.494, 1.245, 14.152], [-6.561, 1.052, 14.152], [-2.923, 2.694, 15.714], [-0.082, -0.168, 15.694], [-0.244, 2.799, 15.824], [-5.454, 2.788, 15.631], [-2.903, -0.3, 15.713], [-5.636, -0.24, 16.138], [-6.943, 1.325, 17.924], [-4.192, -1.621, 17.973], [-1.51, 1.237, 17.854], [-4.211, 1.208, 18.048], [-1.521, 4.045, 18.197], [-6.919, -1.512, 18.268], [-5.563, 2.628, 20.25], [-2.857, -0.109, 20.248], [-0.184, 2.652, 20.253], [-5.552, -0.12, 20.237], [-2.867, 2.637, 20.238], [-0.175, -0.174, 20.261], [-1.535, 4.053, 22.476], [-6.917, -1.523, 22.42], [-4.244, 1.244, 22.423], [-6.941, 1.281, 22.691], [-4.222, -1.568, 22.506], [-1.546, 1.242, 22.65]]}}], "notes_on_the_results": {"notes": ["in cell 1 one or more of the contact's atoms have at least four O neighbours, as in their oxide, which the mixed layer's thickness can miss; the barrier is that of this reacted interface", "in cell 1 the two interfaces together hold much more O than the semiconductor's formula gives, as the search could add and remove atoms; a real contact with less O to draw on could have another barrier", "at electron barriers under 0.37 eV the Fermi level is inside r²SCAN's own conduction band, whose electrons may hold the barrier up", "in its cell the two crystals have mixed, so the interface isn't abrupt: the barrier there is that of the mixed layer found, and not of the contact's own crystal and face, and the interface energy includes the heat of that reaction, as far as this thin cell and short search let it go", "the search could add or remove atoms at the chemical potentials given, as if from a reservoir, and the interface energy includes what that gained; had the two crystals been their only source, with pure elements left over, the same cells would give 0.21 J/m², or less if those elements reacted in turn"]}, "run_times": ["structure search with the learned potential PET-MAD (130 atoms): 512 s on 16 vCPUs (AMD EPYC).", "r²SCAN relaxation in our DFT code (130 atoms): 279 s on 16 vCPUs (AMD EPYC).", "r²SCAN single point in our DFT code (130 atoms): 1,013 s on 16 vCPUs (AMD EPYC)."]}